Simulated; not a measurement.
{"series": "On ScF₃(100) at its fivefold site, a reagent hands one Cl to one Sc atom that has 2 already, and leaves with one of the surface's halogen atoms", "what_changes": "the reagent", "about": "These values are gathered from the members' own records, and the series may have further members that aren't given here. A pair of members is compared in the methods that have both. The methods disagree on it if two put it in opposite orders, each by more than any stated margin, and it's otherwise too close to tell if one is within that margin. Signs are counted likewise. A percentage is null where the mean size is within the margin. Agreement between methods doesn't show that they're right.", "quantities": [{"quantity": "the adsorption energy, in eV", "methods_and_checks": ["A model of a step in thermal atomic layer etching. Materials and reagents are varied systematically, so this pair needn't be a known or workable etch. A star marks what is bound to the surface. Each gas is the one written molecule, though some would condense or form dimers, as those of Al and Ga do strongly. Plane-wave PAW DFT on slabs in the DFT code, with no zero-point terms. A learned potential proposed the structures, r²SCAN+rVV10 converged them, and any other method is a single point on those. This sort missed our check against the temperatures at which chlorosilanes begin to exchange Cl for F on fluoride powders, which tests only an order. Over 14 cases, the path's highest point over the free reagent in r²SCAN+rVV10 put 16 of 22 like pairs (73%) in the measured order, where the mark was 75% and chance gives 50%. No other reagent or sort of surface was tested. Si(CH₃)₄, which doesn't react, lay above SiCl₄ on 5 of the 5 fluorides that have both values, where the mark was 5 of 6. No single step's measured barrier was found. RPBE has no dispersion term, so can put a state that dispersion binds, as it does a large adsorbed molecule, far too high. The methods' agreement is therefore also counted without it. A search with twice the effort and another seed led DFT to a highest saddle or a product over 0.1 eV lower in 8 of 28 repeated cases (by up to 1.19 eV), and to another sort of outcome in 3. On bare oxides alone, it found a lower one in 4 of 7. "], "members": [{"member": "AlCl(CH₃)₂", "note": "F* + AlCl(CH₃)₂ → Cl* + AlF(CH₃)₂. The gas is bound as an adduct, by its Al to the surface's F. The forms with several ligands are from one search alone. Its starting surface may be metastable. Its own record lists a doubt.", "r²SCAN+rVV10": -2.4, "HSE06-D3(BJ)": -2.28, "rev-vdW-DF2": -1.97, "RPBE": -0.96, "ωB97M-V": -2.37}, {"member": "BCl₃", "note": "F* + BCl₃ → Cl* + BFCl₂. The gas is bound as an adduct, by its B to the surface's F. The forms with several ligands are from one search alone. Its starting surface may be metastable. Its own record lists a doubt.", "r²SCAN+rVV10": -1.32, "HSE06-D3(BJ)": -1.27, "rev-vdW-DF2": -1.0, "RPBE": -0.14, "ωB97M-V": -1.31}, {"member": "TiCl₄", "note": "No reliable value was found."}], "agreement": {"margin": 0.03, "all methods but RPBE": {"on_each_member's_sign": {"agree": 2, "disagree": 0}, "on_each_pair's_order": {"agree": 1, "disagree": 0}}, "all methods": {"on_each_member's_sign": {"agree": 2, "disagree": 0}, "on_each_pair's_order": {"agree": 1, "disagree": 0}}, "HSE06-D3(BJ) against r²SCAN+rVV10": {"on_each_member's_sign": {"agree": 2, "disagree": 0}, "on_each_pair's_order": {"agree": 1, "disagree": 0}, "mean_difference": 0.085, "mean_absolute_difference_as_percent_of_the_mean_size": 4.6, "mean_absolute_difference_in_changes_between_members_as_percent_of_their_mean_size": 6.5}, "rev-vdW-DF2 against r²SCAN+rVV10": {"on_each_member's_sign": {"agree": 2, "disagree": 0}, "on_each_pair's_order": {"agree": 1, "disagree": 0}, "mean_difference": 0.375, "mean_absolute_difference_as_percent_of_the_mean_size": 20.2, "mean_absolute_difference_in_changes_between_members_as_percent_of_their_mean_size": 10.2}, "ωB97M-V against r²SCAN+rVV10": {"on_each_member's_sign": {"agree": 2, "disagree": 0}, "on_each_pair's_order": {"agree": 1, "disagree": 0}, "mean_difference": 0.02, "mean_absolute_difference_as_percent_of_the_mean_size": 1.1, "mean_absolute_difference_in_changes_between_members_as_percent_of_their_mean_size": 1.9}, "RPBE against r²SCAN+rVV10": {"on_each_member's_sign": {"agree": 2, "disagree": 0}, "on_each_pair's_order": {"agree": 1, "disagree": 0}, "mean_difference": 1.31, "mean_absolute_difference_as_percent_of_the_mean_size": 70.4, "mean_absolute_difference_in_changes_between_members_as_percent_of_their_mean_size": 24.1}}}]}